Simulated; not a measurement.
{"formula": "Rb3Cd2Cl7", "space_group": "I4/mmm", "property": "Seebeck coefficient against doping and temperature", "of": {"carriers": "holes"}, "method": {"name": "Boltzmann equation at a constant relaxation time, on HSE06's bands with spin–orbit coupling, as our own script fitted them to its levels and r²SCAN's", "program": "The DFT code and BoltzTraP2 26.3.1", "known_error": "In our only tests with gaps over 1 eV in r²SCAN, on three oxides and TiCoSb, whose gaps reach 2.2 eV, it fell short of all 14 measured coefficients, typically by a third. Our checks add no k-points between the lines that a note describes, so a value can occasionally be off by several times what they show, above all where many bands cross near an edge, as in a supercell."}, "notes": ["Each mass is that of one parabolic band with as many holes and the same conductivity or Seebeck coefficient.", "While one sign of carrier conducts, the coefficient depends on how the relaxation time changes with energy, and not on its length. The second set of values has scattering in proportion to the density of states, which in doped crystals missed measurements by more, nearly always falling short, and sometimes had the wrong sign.", "The highest power factor is sought among the dopings of 10¹⁷ to 10²¹ per cm³ that give the coefficient the carriers' own sign, and leave the Fermi level within 0.5 eV of the gap.", "Doping only moves the Fermi level in the static crystal's bands, which is crude at 10²¹ per cm³. Phonon drag and polarons are left out, and whether the crystal can be so doped or so heated isn't calculated.", "The remaining notes are on the crystal's structure and ground state.", "The gap of a halide in r²SCAN+rVV10 is typically 25 to 35% too narrow, by our tests."], "caution": "Some of these results are doubtful; see the notes after them.", "values": {"net_doping_per_cm3": [1e+18, 1e+19, 1e+20, 1e+21], "seebeck_coefficient_microvolt_per_K": {"300 K": [730, 531, 332, 122], "600 K": [760, 562, 362, 156], "900 K": [778, 580, 381, 176]}, "seebeck_coefficient_with_scattering_by_density_of_states_microvolt_per_K": {"300 K": [767, 568, 368, 154], "600 K": [786, 588, 388, 177], "900 K": [790, 592, 392, 182]}, "seebeck_coefficient_by_axis_microvolt_per_K": {"a": {"300 K": [730, 531, 332, 122], "600 K": [760, 562, 362, 156], "900 K": [778, 580, 381, 176]}, "c": {"300 K": [726, 528, 329, 121], "600 K": [760, 562, 363, 158], "900 K": [784, 586, 387, 185]}}, "conductivity_over_relaxation_time_1e18_per_ohm_m_s": {"300 K": [0.016, 0.16, 1.6, 16], "600 K": [0.015, 0.15, 1.5, 15], "900 K": [0.014, 0.14, 1.4, 13]}, "conductivity_over_relaxation_time_by_axis_1e18_per_ohm_m_s": {"a": {"300 K": [0.023, 0.23, 2.3, 23], "600 K": [0.022, 0.22, 2.2, 22], "900 K": [0.021, 0.21, 2.1, 20]}, "c": {"300 K": [0.00087, 0.0087, 0.087, 0.84], "600 K": [0.00083, 0.0083, 0.082, 0.8], "900 K": [0.00077, 0.0077, 0.077, 0.74]}}, "fermi_level_below_the_valence_band_top_eV": {"300 K": [-0.18, -0.12, -0.06, 0.02], "600 K": [-0.38, -0.26, -0.14, 0.01], "900 K": [-0.59, -0.41, -0.23, -0.02]}, "conductivity_mass_in_electron_masses": {"300 K": [1.8, 1.8, 1.8, 1.8], "600 K": [1.9, 1.9, 1.9, 1.9], "900 K": [2.0, 2.0, 2.0, 2.1]}, "seebeck_mass_in_electron_masses": {"300 K": [6.2, 6.2, 6.1, 4.6], "600 K": [3.9, 3.9, 3.9, 3.2], "900 K": [3.0, 3.0, 3.0, 2.6]}, "highest_power_factor_over_relaxation_time_1e10_W_per_m_K2_s": {"300 K": 28, "600 K": 38, "900 K": 42}, "doping_at_that_power_factor_per_cm3": {"300 K": 5e+20, "600 K": 7e+20, "900 K": 9e+20}, "seebeck_coefficient_at_that_power_factor_microvolt_per_K": {"300 K": 187, "600 K": 188, "900 K": 190}, "gap_of_these_bands_eV": 3.91}, "structure": {"cell": {"a": 5.178, "c": 26.273}, "sites": [["Rb", "2a", 0, 0, 0], ["Rb", "4e", 0, 0, 0.18], ["Cd", "4e", 0, 0, 0.3999], ["Cl", "2b", 0, 0, 0.5], ["Cl", "4e", 0, 0, 0.3024], ["Cl", "8g", 0, 0.5, 0.095]], "relaxed_in": "r²SCAN+rVV10", "starting_structure": "a calculated one from the Materials Cloud three-dimensional crystals database, as copied in the data set Massive Atomic Diversity"}, "ground_state": {"method": "r²SCAN+rVV10", "program": "dft", "energy_above_hull_meV_per_atom": 15, "magnetic_order": "none"}, "notes_on_the_results": {"notes": ["The bands are r²SCAN's, corrected by a fit to HSE06's own levels at 36 k-points. Near the edges the fit misses a point that is left out of it by about 2 meV, on average.", "The bands have a gap of 3.91 eV, against a gap of 3.24 eV in r²SCAN with spin–orbit coupling.", "The sums count the calculated bands' states within 1.2 eV of the band edges, with BoltzTraP2's limit on the Fermi function's argument (fd._FD_XMAX) set to 60. For the second set, our script finds the mean squared velocity at each energy in bins of 0.005 meV, on up to eight randomly shifted k-meshes.", "BoltzTraP2 interpolated the bands from 613 k-points that symmetry leaves distinct, and misses further points near the edges by about 1 meV. The crystal's lattice planes lie up to 13.1 Å apart, so each k-point near a band edge was put on a line of 16 across the zone, at right angles to those planes. As a check, the sums were repeated with lines of half as many, and with a Fourier series that is smoother from one line to the next, each time with other random shifts. That changes the given tables of Seebeck coefficients and conductivities by 1% or less, with a coefficient's size taken as at least 86 μV/K and at most 500.", "The values without an axis are for grains of all orientations side by side. It can conduct under 5% as well along c as it does at best, so the coefficient there is of little use."]}, "run_times": {"this_property": ["r²SCAN single point, 2 runs (12 atoms): 7 s (25 k-points) and 13 s (100 k-points) on 4 vCPUs (AMD EPYC).", "r²SCAN single point with band energies, 2 runs (12 atoms, 25 k-points): 12 s (bands at 16 k-points) and 18 s (bands at 32 k-points) on 4 vCPUs (AMD EPYC).", "r²SCAN+SOC single point with band energies, 6 runs (12 atoms, 25 k-points): from 11 s (bands at 6 k-points) to 35 s (bands at 78 k-points) on 16 vCPUs (AMD EPYC), summing to 2.1 min.", "Gaussian-process model of a hybrid's correction to the bands, 3 runs: 1 to 2 s each on 4 vCPUs (AMD EPYC), summing to 4 s.", "HSE06+SOC single point with band energies, 3 runs (12 atoms, 25 k-points, light settings): from 50 s (bands at 9 k-points) to 56 s (bands at 12 k-points) on 32 vCPUs (AMD EPYC), summing to 2.7 min.", "r²SCAN+SOC single point with band energies, 3 runs (12 atoms, 25 k-points, bands at 125 k-points): 29 s to 1.7 min each on 16 vCPUs (Intel Xeon), summing to 3.5 min.", "BoltzTraP2, band interpolation and Boltzmann transport, 3 runs (12 atoms, 14 bands): from 23 s to 30 s (both of those: 613 irreducible k-points) on 4 vCPUs (AMD EPYC), summing to 77 s.", "Together these used 3.1 vCPU-hours."]}}